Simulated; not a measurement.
{"formula": "DyMoO4Cl", "space_group": "C2/m", "property": "surface energy and band edges", "of": {"face": "(0 0 1)", "termination": "Cl, with Dy at 2.26 Å, 2 O at 2.54 Å, O at 2.85 Å and Mo at 3.29 Å beneath it as cut"}, "method": {"name": "r²SCAN on a slab, with HSE06 for the band edges that are marked so", "program": "our DFT code", "known_error": "In our tests on ten faces, ionisation energies were on average 0.4 eV off in HSE06 and 0.8 in r²SCAN, and up to 1.1 and 1.7 too low (MgO), and seven faces' affinities 0.3 and 0.4 eV off on average, and up to 0.9 and 1.2; the surface energy is untested."}, "notes": ["The band edges are the crystal's own, and leave out the face's states in the gap.", "The cut isn't flat, but goes round some atoms.", "The cut breaks 10.8 Dy–O (2.56 Å) and 5.4 Dy–Cl (2.75 Å) bonds per nm², for the two new faces together.", "The band edges leave out the 4f levels of Dy, which may really lie in the gap and set the ionisation energy or the affinity.", "The slab is bare and stoichiometric. A learned potential (PET-OMat) chose its cut and starting positions, from which r²SCAN relaxed it, with its middle held. A reconstruction may have been missed.", "The remaining notes are on the crystal's structure and ground state.", "Dy is calculated as trivalent, with its 4f electrons held in the core, so their moment and levels are left out. Its PAW file is pslibrary's, regenerated with an added f projector that was set by agreement with VASP.", "The gap in r²SCAN is usually too narrow, but the 4f levels that are left out, above all Pr's and Tb's, can really lie inside a wide gap, and make the real one narrower still."], "structure": {"cell": {"a": 10.223, "b": 7.224, "c": 6.82, "beta": 107.25}, "sites": [["Dy", "4i", 0.2229, 0, 0.1105], ["Mo", "4i", 0.3625, 0, 0.7315], ["O", "4i", 0.2953, 0, 0.4654], ["O", "4i", 0.4584, 0, 0.2007], ["O", "8j", 0.1997, 0.3106, 0.1529], ["Cl", "4i", 0.0092, 0, 0.7636]], "relaxed_in": "r²SCAN", "starting_structure": "a calculated one from the Materials Project", "slab": {"atoms": 42, "thickness_A": 19.5, "surface_cell": {"a": 6.26, "b": 6.26, "gamma": 109.5}}}, "values": {"surface_energy_J_per_m2": 0.48, "ionisation_energy_eV": 8.96, "electron_affinity_eV": 6.01, "ionisation_energy_hse06_eV": 9.57, "electron_affinity_hse06_eV": 5.76, "gap_at_face_eV": 2.33, "filled_surface_states_above_valence_top_eV": 0.62, "tensile_surface_stress_averaged_over_directions_N_per_m": 0.2, "outer_atoms_move_out_from_slab_middle_A": {"Cl": -0.49}}, "ground_state": {"method": "r²SCAN", "program": "our DFT code", "energy_above_hull_meV_per_atom": 0, "magnetic_order_without_4f_moments": "none"}, "notes_on_the_results": {"notes": ["Another cut of this face gives 0.35 J/m²."]}, "run_times": {"this_property": ["The learned potential PET-OMat, first guess at the structure, which DFT may not use (14 atoms): 9 s on 4 vCPUs (AMD EPYC).", "The learned potential PET-OMat, screening and relaxations of candidate slabs, 3 runs (at most 128 atoms): from 2.1 min (1 face) to 9.2 min (13 faces) on 16 vCPUs (AMD EPYC), summing to 14 min.", "Our DFT code, r²SCAN relaxation in a fixed cell, 8 runs (9 k-points, cell with vacuum): from 14 s (28 atoms, 6 steps) to 38 s (42 atoms, 9 steps) on 16 vCPUs, summing to 3.3 min.", "Our DFT code, r²SCAN single point, 8 runs: from 11 s (14 atoms, 4×4×4 k-mesh) to 35 s (42 atoms, 4 k-points, cell with vacuum) on 4 vCPUs (AMD EPYC), summing to 2.7 min.", "Our DFT code, r²SCAN single point, 7 runs (cell with vacuum): from 9 s (28 atoms, 12 k-points) to 21 s (70 atoms, 9 k-points) on 16 vCPUs (AMD EPYC), summing to 1.8 min.", "Our DFT code, r²SCAN single point with band energies, 4 runs (cell with vacuum): from 24 s (42 atoms, 16 k-points, bands at 13 k-points) to 46 s (70 atoms, 9 k-points, bands at 16 k-points) on 16 vCPUs, summing to 2.2 min.", "Our DFT code, r²SCAN single point with band energies, 2 runs (14 atoms, bands at 1 k-point): 8 s (48 k-points) and 10 s (30 k-points) on 4 vCPUs.", "Our DFT code, HSE06 single point with band energies (14 atoms, 48 k-points, bands at 5 k-points): 65 s on 16 vCPUs (AMD EPYC).", "Our DFT code, HSE06 single point, 4 runs (4 k-points, cell with vacuum): from 3.5 min (28 atoms) to 10 min (42 atoms) on 16 vCPUs, summing to 23 min.", "Together these used 12 vCPU-hours.", "These runs were for 4 cuts of its faces together."]}}